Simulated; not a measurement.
{"formula": "Pb4FeSb6S14", "space_group": "P2_1/c", "property": "the elastic constants, and the bulk, shear and Young's moduli", "method": {"name": "small strains, starting from the crystal as relaxed in PBE", "program": "our DFT code", "run_in": "PBE", "as_run": ["Our DFT code strained the relaxed crystal, in PBE."], "in_general": "The cell is strained slightly along each independent direction, its atoms are relaxed, and the elastic constants are read from the stresses, in the ground state's own method and magnetic order. The moduli are Hill's means for a dense polycrystal at 0 K. They say how a perfect crystal gives at first, and nothing of when it yields or breaks. Our DFT code, VASP or ABINIT gives the forces and stresses, and our own scripts fit the constants to them. Outside our DFT code they also relax the atoms, and they correct VASP's stress for its cutoff."}, "notes": ["Our DFT code strained the relaxed crystal, in PBE."], "caution": "Some of these results are doubtful; see the notes after them.", "values": {"bulk_modulus_in_GPa": 24, "shear_modulus_in_GPa": 12, "Young's_modulus_in_GPa": 31}, "structure": {"cell": {"a": 4.06, "b": 19.496, "c": 15.989, "beta": 93.13}, "sites": [["Pb", "4e", 0.0487, 0.1383, 0.1829], ["Pb", "4e", 0.0837, 0.2457, 0.4242], ["Fe", "2a", 0, 0, 0], ["Sb", "4e", 0.3385, 0.6606, 0.8751], ["Sb", "4e", 0.3569, 0.5563, 0.105], ["Sb", "4e", 0.4083, 0.0587, 0.8158], ["S", "4e", 0.0091, 0.5985, 0.5835], ["S", "4e", 0.0383, 0.0082, 0.2857], ["S", "4e", 0.0827, 0.1065, 0.4991], ["S", "4e", 0.1385, 0.2013, 0.7184], ["S", "4e", 0.3895, 0.7291, 0.4513], ["S", "4e", 0.4267, 0.6643, 0.1855], ["S", "4e", 0.4756, 0.544, 0.4085]], "relaxed_in": "PBE", "starting_structure": "a measured one from the Crystallography Open Database"}, "notes_on_the_results": {"notes": ["Elastic constants in GPa (atoms relaxed under strains of about 1%, x along a and y in the plane of a and b): C₁₁ = 46.8, C₁₂ = 15.3, C₁₃ = 21.6, C₂₂ = 35.2, C₂₃ = 13.2, C₃₃ = 38.3, C₄₄ = 16.4, C₅₅ = 14.1, C₆₆ = 8.3, C₁₅ = 4.7, C₂₅ = 0.2, C₃₅ = 2.1, C₄₆ = 0.3.", "A polycrystal, by Hill's mean: bulk modulus 24.0 GPa, shear modulus 12.0 GPa, Young's modulus 30.8 GPa, Poisson's ratio 0.29.", "The constants are rough, as the k-mesh had to be coarser than usual to fit in the machine's memory."], "on_the_method": {"caveats": ["The constants are rough, as the k-mesh had to be coarser than usual to fit in the machine's memory."]}}, "run_times": {"this_calculation": ["Our DFT code, PBE relaxation in a fixed cell for the elastic constants, 9 runs (100 atoms, 30 k-points, spin-polarised): from 57 min (3 steps) to 3.5 h (9 steps) on 32 vCPUs, summing to 19 h.", "Our DFT code, PBE single point for the elastic constants (100 atoms, 30 k-points, spin-polarised): 20 min on 32 vCPUs (AMD EPYC).", "Together these used 625 vCPU-hours."]}}